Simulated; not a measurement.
{"formula": "ZnTe", "space_group": "F-43m", "property": "point defect", "of": {"defect": "In on Zn's site"}, "method": {"name": "r²SCAN+rVV10 supercell at one k-point, searched from several starting structures in PBEsol, corrected for its size, and set against HSE06's band edges", "program": "VASP 6.6.1, with our DFT code for the band edges and the permittivity, and pydefect 0.10.1 for the correction", "known_error": "Twenty donors' levels were 0.15 eV from measured ones on average, but the seven deeper than 0.1 eV were 0.4 off and the worst 1.4; formation energies were 0.5 eV off for Schottky and Frenkel pairs, nearly all in halides, and a like calculation of neutral oxygen vacancies was 0.8 eV off."}, "notes": ["Charges from +1 to −1 were calculated, in a supercell of 54 atoms whose images lie 12.9 Å apart. There, at one mean-value k-point, away from Γ, VASP relaxed ten defect structures with PBEsol, and then, with r²SCAN+rVV10, the best at each charge that the defect held. A relaxation stops, often at its first step in the second functional, once it is predicted to gain under 4 meV more in the first or 8 meV in the second, and that gain is counted. One that runs out of steps may have up to 50 meV left. The size correction (after Kumagai and Oba) uses a static permittivity of 10.3.", "Only the nearest neighbours are listed, so longer bonds may be left out.", "The remaining notes are on the crystal's structure and ground state.", "The gap in r²SCAN+rVV10 is typically 20 to 30% too narrow, by our tests.", "With spin–orbit coupling a gap in r²SCAN+rVV10 is usually too narrow, so it needn't be nearer the real one than the gap without."], "caution": "Some of these results are doubtful; see the notes after them.", "values": {"host_band_gap_eV": 2.32, "stable_charges": [1, -1], "further_charges_may_be_stable": true, "transition_levels": [{"charges": "+1/-1", "above_valence_band_eV": 1.87, "below_conduction_band_eV": 0.45}], "formation_energy_with_fermi_level_at_valence_band_top_eV": {"+1": -0.6, "-1": 3.13}, "formation_energy_with_fermi_level_in_mid_gap_eV": 0.55, "growth_for_these_energies": {"favours_the_defect": "most", "chemical_potentials_from_elements_at_0_K_eV": {"In": -0.01, "Zn": -0.2}, "in_equilibrium_with": ["solid InTe (structure by analogy)"]}}, "structure": {"cell": {"a": 6.082}, "sites": [["Zn", "4a", 0, 0, 0], ["Te", "4c", 0.25, 0.25, 0.25]], "relaxed_in": "r²SCAN+rVV10", "starting_structure": "a calculated one from the Materials Project"}, "ground_state": {"method": "r²SCAN+rVV10", "program": "our DFT code", "energy_above_hull_meV_per_atom": 0, "magnetic_order": "none"}, "notes_on_the_results": {"notes": ["Aligned by the mean electrostatic potential, HSE06's valence-band top lies 0.26 eV below r²SCAN+rVV10's, and its conduction-band bottom 0.22 eV above r²SCAN+rVV10's, whose gap is 1.84 eV with the supercell's settings. These values leave out spin–orbit coupling, which narrows the ground state's gap by 0.28 eV. Unless it is said below, a deep level stays put while those edges move, so its depth changes by that edge's shift.", "The level (+1/−1) takes more than one electron at once, but there the charge 0 lies 0.05 eV higher with its electron self-trapped (and its self-interaction taken out), so near that a negative U isn't shown.", "At a charge of +1, it has 4 Te at 2.75 to 2.78 Å, where Zn had 4 Te at 2.63 Å. At a charge of −1, it has 6 Te at 2.93 to 3.52 Å and 3 Zn at 3.06 to 3.09 Å, where Zn had 4 Te at 2.63 Å (of which 1 Te is now 4.05 Å away), and lies 1.9 Å off the site.", "The following capture's numbers are only for information, and aren't settled, since one of its two states is never stable. At a charge of 0 the defect can capture a hole from the valence-band top, which frees 1.91 eV. The atoms then move, by 4.2 amu^½ Å in mass-weighted distance, and give 0.33 eV to phonons, so the emission peaks at 1.59 eV. Of that relaxation, 0.05 eV is the correction for the cell's size, mostly for the ions' polarisation beyond it. The motion and its forces are only those within the cell. By the forces that set off that motion, the phonons' mean energy is 18 meV, and so the Huang–Rhys factor is 18. That makes the band 0.18 eV wide at half its height in the cold, and 0.31 eV at 300 K. The two states' parabolas cross 1.9 eV up, which is the classical barrier to capture without light. Any error in HSE06's gap passes into these energies. This capture is at the level (+1/0), 1.91 eV above the valence-band top and 0.41 eV below the conduction-band bottom. That isn't among the levels above, since the state at a charge of 0 misses being stable by 0.05 eV where it comes nearest. In that state the electron traps itself. 35% of its orbital is on one In, with 48% in all on four Te nearby. The In's 4 bonds to Te, of 2.75 to 2.78 Å, lengthen by between 0.10 and 0.13 Å.", "With the Fermi level at the valence-band top, the formation energy is 1.31 eV at a charge of 0. By these runs that charge is never stable.", "With the Fermi level less than 0.60 eV above the valence-band top its energy is below zero, so it would form until it had pushed the Fermi level back.", "The remaining notes are on the crystal's structure and ground state.", "The crystal's relaxation began in space group P3_1 with 6 atoms in the primitive cell, and ended within 0.03 Å of the higher symmetry of space group F-43m."]}, "run_times": {"this_property": ["Our DFT code, r²SCAN single point, 2 runs (2 atoms): 4 s (6×6×6 k-mesh) and 6 s (9×9×9 k-mesh) on 4 vCPUs.", "Our DFT code, r²SCAN single point with band energies, 3 runs (2 atoms): from 5 s (7×7×7 k-mesh, bands at 4 k-points) to 7 s (6×6×6 k-mesh, bands at 45 k-points) on 4 vCPUs (AMD EPYC), summing to 18 s.", "Our DFT code, HSE06 single point with band energies (2 atoms, 6×6×6 k-mesh, bands at 3 k-points): 13 s on 16 vCPUs (AMD EPYC).", "Our DFT code, r²SCAN DFPT Γ-point phonons, permittivity and Born charges with their ground state (2 atoms, 7×7×7 k-mesh, further k-points of its own for the field's response): 16 s on 4 vCPUs (AMD EPYC).", "pydefect, finite-size charge corrections, 14 runs: 2 to 4 s each on 4 vCPUs, summing to 34 s.", "Its runs, timed or not, include those on the perfect crystal, and any on an element, but not those behind its hull of competing phases."]}}